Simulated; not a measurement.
{"formula": "RaSrPdF6", "space_group": "Aea2", "property": "band gap", "method": {"name": "HSE06, without phonons or spin–orbit coupling, but for the values that name the coupling", "program": "dft", "known_error": "We have no test on such crystals, and in our tests on nine compounds of Pd, Pt or Ir without moments, none an oxide, fluoride or chloride, HSE06 missed the measured gap by 0.3 eV on average, either way."}, "notes": ["If this gap lies between the filled and the empty d levels of Pd, excitations within that shell can absorb light far below it.", "The change that spin–orbit coupling makes to the gap is from HSE06 made self-consistent with it.", "Coordinates of k are in the reciprocal axes of the conventional cell.", "The remaining notes are on the crystal's structure and ground state.", "Nearly all the compounds of Ra from which the hull is built are copies of like elements' compounds, so a missing competing phase is likelier than usual."], "structure": {"cell": {"a": 6.05, "b": 6.055, "c": 17.212}, "sites": [["Ra", "4a", 0, 0, 0], ["Sr", "4a", 0, 0, 0.3219], ["Pd", "4a", 0, 0, 0.6698], ["F", "8b", 0.1598, 0.1595, 0.5869], ["F", "8b", 0.1639, 0.1636, 0.7513], ["F", "8b", 0.2469, 0.2565, 0.4031]], "relaxed_in": "r²SCAN", "starting_structure": "a guess, made by putting other elements into another crystal's structure, with its cell estimated from like compounds, by learned potentials and a fit to DFT's volumes"}, "values": {"band_gap_eV": 4.03, "gap_type": "indirect", "valence_top_at": "zone-boundary point k = (0, 0, 1)", "conduction_bottom_at": "zone-boundary point k = (0.5, 0.5, 0.5)", "least_direct_gap_eV": 4.06, "least_direct_gap_at": "zone-boundary point k = (0.5, 0.5, 0.5)", "band_gap_with_spin_orbit_eV": 3.99, "gap_type_with_spin_orbit": "indirect, but nearly direct", "least_direct_gap_with_spin_orbit_eV": 4.01}, "ground_state": {"method": "r²SCAN", "program": "dft", "energy_above_hull_meV_per_atom": 26, "band_gap_eV": 2.13, "band_gap_with_spin_orbit_eV": 2.07, "magnetic_order": "none"}, "run_times": {"this_property": ["HSE06 single point with band energies (18 atoms, 36 k-points, bands at 4 k-points): 31 s on 32 vCPUs (Intel Xeon).", "HSE06 single point with band energies (18 atoms, 15 k-points, bands at 3 k-points): 26 s on 16 vCPUs (Intel Xeon).", "HSE06+SOC single point with band energies (18 atoms, 15 k-points, bands at 3 k-points): 9.1 min on 32 vCPUs (Intel Xeon).", "Together these used 5.2 vCPU-hours."]}}